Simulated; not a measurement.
{"formula": "BaSm2PtO5", "space_group": "P4/mbm", "property": "point defect", "of": {"defect": "Pt on Ba's site"}, "method": {"name": "HSE06 supercell at one k-point, with the atoms held where r²SCAN left them after a search in PBEsol, and corrected for its size", "program": "VASP 6.6.1, with our DFT code for the band gap and the permittivities, and pydefect 0.10.1 for the correction"}, "notes": ["Charges from +2 to −2 were calculated, in a supercell of 72 atoms whose images lie 11.1 Å apart. There, at one mean-value k-point, away from Γ, VASP relaxed 22 defect structures with PBEsol, and then, with r²SCAN, the best at each charge that the defect held. A relaxation stops, often at its first step in the second functional, once it is predicted to gain under 4 meV more in the first or 8 meV in the second, and that gain is counted. One that runs out of steps may have up to 50 meV left. The size correction (after Kumagai and Oba) uses a static permittivity of 23 to 24 by axis.", "Where Pt has a partly filled d or f shell, its levels are less sure, since its structures and spins come from semilocal functionals, and a hybrid too can misplace such a shell.", "An electron that might trap itself beside it wasn't sought. Only the nearest neighbours are listed, so longer bonds may be left out.", "In such a compound of Pt, HSE06's gap may be too wide as well as too narrow, and the levels' depths err with it.", "The remaining notes are on the crystal's structure and ground state.", "Sm is calculated as trivalent, with its 4f electrons held in the core, so their moment and levels are left out. Its PAW file is pslibrary's, regenerated with an added f projector that was set by agreement with VASP.", "Sm's empty 4f level may really lie below the conduction band, and narrow the gap.", "The gap in r²SCAN is usually too narrow, unless a real 4f level lies inside it.", "With spin–orbit coupling a gap in r²SCAN is usually too narrow, so it needn't be nearer the real one than the gap without.", "The ground state's values with spin–orbit coupling are our DFT code's without it, plus the changes that VASP finds in r²SCAN, since our DFT code can't add it with our PAW files that hold 4f electrons in the core."], "caution": "Some of these results are doubtful; see the notes after them.", "values": {"host_band_gap_eV": 3.9, "stable_charges": [1, -1, -2], "further_charges_may_be_stable": true, "transition_levels": [{"charges": "+1/-1", "above_valence_band_eV": 0.77, "below_conduction_band_eV": 3.13}, {"charges": "-1/-2", "above_valence_band_eV": 2.25, "below_conduction_band_eV": 1.65}]}, "structure": {"cell": {"a": 6.683, "c": 5.915}, "sites": [["Ba", "2a", 0, 0, 0], ["Sm", "4h", 0.1734, 0.6734, 0.5], ["Pt", "2d", 0, 0.5, 0], ["O", "2b", 0, 0, 0.5], ["O", "8k", 0.3603, 0.8603, 0.256]], "relaxed_in": "r²SCAN", "starting_structure": "a measured one from the Crystallography Open Database"}, "ground_state": {"method": "r²SCAN", "program": "our DFT code", "energy_above_hull_meV_per_atom": 0, "magnetic_order_without_4f_moments": "none"}, "notes_on_the_results": {"notes": ["VASP then ran HSE06 on five of the defect's structures and on the perfect cell, with the atoms held. Those are the states that were stable in r²SCAN or might become so, with any other spin that lay lowest in PBEsol but that neither of the two could hold, and the hybrid hasn't tested any other charge. The valence-band top is the perfect cell's highest level, moved by r²SCAN's step from its k-point to the true top, and the gap of 3.9 eV is HSE06's by our DFT code. These values leave out spin–orbit coupling, which narrows the ground state's gap by 0.14 eV. The 4f electrons of Sm are held in the core, so any band edge, level or trapping that they would bring is left out.", "As the Fermi level rises through the gap, the defect's charge goes from +1 to −1, then −2. (+1/−1) lies 0.77 eV above the valence-band top and 3.13 eV below the conduction-band bottom. It takes more than one electron at once, but there the charge 0 lies 0.06 eV higher, so near that a negative U isn't shown. (−1/−2) lies 2.25 eV above the valence-band top and 1.65 eV below the conduction-band bottom.", "Counting from the valence-band top, the study from r²SCAN's energies, in the same gap, has (+2/+1) at 0.42 eV; (+1/0) at 0.79 eV; (0/−1) at 1.11 eV; (−1/−2) at 2.14 eV.", "At a charge of −1, with one unpaired electron and 80% of the atoms' spin on one Pt, it has 2 O at 2.20 Å and 4 Pt at 3.34 Å, where Ba had 10 O at 2.96 to 2.99 Å and 4 Pt at 3.34 Å (of which 8 O are now 3.23 Å away), and 2 O atoms have moved 0.8 Å towards the defect's site. At a charge of +1, with one unpaired electron and 69% of the atoms' spin on two Pt, it has 4 O at 2.07 to 2.97 Å and 2 Pt at 2.78 Å, where Ba had 10 O at 2.96 to 2.99 Å and 4 Pt at 3.34 Å (of which 2 Pt are now 3.99 to 4.08 Å away and 6 O are now 3.26 to 4.13 Å away), and lies 1.0 Å off the site. At a charge of −2, it has 2 O at 2.23 Å and 4 Pt at 3.37 Å, where Ba had 10 O at 2.96 to 2.99 Å and 4 Pt at 3.34 Å (of which 8 O are now 3.27 Å away), and 2 O atoms have moved 0.7 Å towards the defect's site.", "At a charge of +2, HSE06 leaves a force of 1.1 eV/Å, net of any in the perfect cell, on an atom of a localised state that misses being stable by 0.34 eV, so that state might gain up to some tenths of an eV by relaxing.", "In r²SCAN another spin lay about as low at a charge of +2 and 0. The hybrid may not have been run with that spin, so such a charge may be more stable than it seems here.", "The remaining notes are on the crystal's structure and ground state.", "The ground state's band edges weren't searched for again with spin–orbit coupling, so its gap with that may be too wide."], "on_the_method": {"known_error": "This sort of defect wasn't checked systematically, but donors' levels deeper than 0.1 eV were 0.3 eV from measured ones on average, and anion vacancies' 0.5 eV."}}, "run_times": {"this_property": ["Our DFT code, r²SCAN single point (18 atoms, 36 k-points): 8 s on 4 vCPUs (AMD EPYC).", "Our DFT code, HSE06 single point with band energies (18 atoms, 36 k-points, bands at 3 k-points): 2.1 min on 16 vCPUs (AMD EPYC).", "Our DFT code, r²SCAN single point with band energies (18 atoms, 5×5×5 k-mesh, bands at 4 k-points): 15 s on 4 vCPUs (AMD EPYC).", "Our DFT code, r²SCAN DFPT Γ-point phonons, permittivity and Born charges with their ground state (18 atoms, 36 k-points, 128-point k-mesh for the field's response in a reduced basis): 4.1 min on 16 vCPUs (AMD EPYC).", "pydefect, finite-size charge corrections, 27 runs: 2 to 4 s each on 4 vCPUs, summing to 60 s.", "Its runs, timed or not, include those on the perfect crystal, and the semilocal search for the defect's structures."]}}